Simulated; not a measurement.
{"formula": "Pd3Pt6Ag", "space_group": "P-3m1", "property": "relaxed structure and formation energy", "method": {"name": "r²SCAN", "program": "dft", "known_error": "On alloys and other crystals with few anions or none in our tests, it missed measured formation enthalpies by 0.05 eV per atom and volumes by 1.5% on average. Its competing phases and elements may have used any of our builds. Put on one zero, their energies agreed within 0.13 meV per atom in nine of ten, but about one magnetic run in fifty ended in another state."}, "notes": ["A learned potential took the relaxation's first steps, and DFT finished it. No distortion of lower symmetry was looked for, except any that an order of spins or orbitals brings, so the crystal may be unstable against one.", "The values with spin–orbit coupling rest on a further run, with no atom moved and the spins started along c. All the others leave it out.", "The hull is built from a list of measured and predicted phases of these elements, in the same method. Most of those were relaxed by a learned potential and then loosely by DFT, which in a few left the potential's cell as it was.", "In our tests the cohesive energies of 22 transition metals missed by 0.4 eV per atom on average, and a compound carries its elements' errors in proportion.", "The states at the Fermi level are averaged over about 0.1 eV.", "A label such as Pd1 counts that element's sites, in the structure's order.", "The formation energy is relative to fcc Pd (ferromagnetic in r²SCAN, unlike the real metal; the moments lower that metal by about 10 meV per Pd atom), fcc Pt and fcc Ag.", "Our list of phases has no other structure of this formula, so none was compared."], "caution": "Some of these results are doubtful; see the notes after them.", "values": {"formation_energy_eV_per_atom": -0.028, "energy_above_hull_meV_per_atom": 17, "cohesive_energy_eV_per_atom": 4.95, "band_gap_eV": 0.0, "states_at_fermi_level_per_eV_per_atom": 1.46, "unenhanced_sommerfeld_coefficient_mJ_per_K2_per_mol_of_atoms": 3.44, "density_g_per_cm3": 17.31, "volume_Å3_per_atom": 15.33, "magnetic_order": "ferromagnetic", "kind_of_order_is_decided_in_this_method": false, "net_moment_μB_per_formula_unit": 2.03, "formation_energy_with_spin_orbit_eV_per_atom": -0.03, "band_gap_with_spin_orbit_eV": 0.0, "dimensions_of_bonding": 3, "is_polar": false, "nearest_neighbours_Å": {"Ag–Ag": 2.77, "Pd–Pd": 2.77, "Pt–Pt": 2.77}, "neighbours": {"Pd1": "6 Pd at 2.77 Å and 6 Pt at 2.77 Å [cuboctahedron]", "Pd2": "6 Pd at 2.77 Å and 6 Pt (3 at 2.78 and 3 at 2.81 Å) [cuboctahedron]", "Pt1": "9 Pt (6 at 2.77 and 3 at 2.81 Å) and 3 Pd at 2.77 Å [cuboctahedron]", "Pt2": "6 Pt at 2.77 Å, 3 Pd at 2.81 Å and 3 Ag at 2.88 Å [anticuboctahedron]", "Pt3": "9 Pt (6 at 2.77 and 3 at 2.81 Å) and 3 Pd at 2.78 Å [cuboctahedron]", "Ag": "6 Ag at 2.77 Å and 6 Pt at 2.88 Å [cuboctahedron]"}, "lowest_mixture_of_other_formulas": [{"formula": "Pd3Pt5", "space_group": "R-3m", "share_of_atoms": 0.8, "formation_energy_eV_per_atom": -0.036, "structure_is_from": "Alexandria"}, {"formula": "PtAg", "space_group": "R-3m", "share_of_atoms": 0.2, "formation_energy_eV_per_atom": -0.082, "structure_is_from": "the Materials Project"}], "energy_above_that_mixture_meV_per_atom": 17}, "structure": {"cell": {"a": 2.767, "c": 23.122}, "sites": [["Pd", "1a", 0, 0, 0], ["Pd", "2c", 0, 0, 0.2962], ["Pt", "2d", "1/3", "2/3", 0.098], ["Pt", "2d", "1/3", "2/3", 0.3962], ["Pt", "2d", "1/3", "2/3", 0.8021], ["Ag", "1b", 0, 0, 0.5]], "relaxed_in": "r²SCAN", "before_relaxation": {"source": "a calculated one from the Alexandria database", "space_group": "P-3m1", "cell": {"a": 2.788, "c": 23.359}, "sites": [["Pd", "1a", 0, 0, 0], ["Pd", "2c", 0, 0, 0.2961], ["Pt", "2d", "1/3", "2/3", 0.098], ["Pt", "2d", "1/3", "2/3", 0.396], ["Pt", "2d", "1/3", "2/3", 0.8023], ["Ag", "1b", 0, 0, 0.5]]}}, "notes_on_the_results": {"notes": ["The magnetic order is undecided, since the lowest states are too close to rank with confidence. DFT often gives a metal weak moments that the real one lacks, so this one's may not be real.", "Its states at the Fermi level have no value with spin–orbit coupling, since the ground state and the further runs with it and without it don't all have the same net moment, which may or may not be the coupling's doing.", "The moments vanish in a run with spin–orbit coupling, so the magnetic order that is given may exist only without it."]}, "run_times": {"relaxation_and_ground_state": ["The learned potential PET-MAD, first guess at the structure, which DFT may not use (10 atoms): 17 s on 4 vCPUs (AMD EPYC).", "r²SCAN single point, 13 runs (10 atoms): from 10 s (338 k-points, light settings) to 49 s (338 k-points, spin-polarised, light settings) on 4 vCPUs, summing to 6.4 min.", "r²SCAN single point, 4 runs (spin-polarised): from 11 s (20 atoms, 169 k-points, light settings) to 28 s (20 atoms, 441 k-points) on 16 vCPUs (AMD EPYC), summing to 64 s.", "r²SCAN relaxation, 5 runs (spin-polarised): from 12 s (10 atoms, 338 k-points, 5 steps) to 53 s (10 atoms, 882 k-points, 4 steps) on 16 vCPUs, summing to 3.2 min.", "r²SCAN single point, 3 runs (20 atoms, 196 k-points, spin-polarised, light settings): 37 to 44 s each on 16 vCPUs (AMD EPYC), summing to 2.1 min.", "r²SCAN single point with band energies (10 atoms, 882 k-points, bands at 170 k-points, spin-polarised): 19 s on 16 vCPUs (AMD EPYC).", "r²SCAN single point with density of states, 2 runs (10 atoms, 144 k-points, 1,152-point k-mesh for the density of states, spin-polarised): 9 to 11 s each on 16 vCPUs (AMD EPYC).", "r²SCAN+SOC single point with density of states, 2 runs (10 atoms, 144 k-points, 1,152-point k-mesh for the density of states): 65 to 72 s each on 16 vCPUs (Intel Xeon).", "r²SCAN+SOC single point with density of states (10 atoms, 144 k-points, 1,152-point k-mesh for the density of states): 14 min on 16 vCPUs (Intel Xeon).", "Together these used 6.6 vCPU-hours."]}}